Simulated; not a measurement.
{"formula": "VIr3Ga2", "space_group": "P4/mmm", "property": "relaxed structure and formation energy", "method": {"name": "r²SCAN", "program": "our DFT code", "known_error": "On magnetic metals in our tests, it missed measured formation enthalpies by 0.08 eV per atom and volumes by 2% on average. Its competing phases and elements may have used any of our builds. Put on one zero, their energies agreed within 0.13 meV per atom in nine of ten, but about one magnetic run in fifty ended in another state."}, "notes": ["A learned potential took the relaxation's first steps, and DFT finished it. No distortion of lower symmetry was looked for, except any that an order of spins or orbitals brings, so the crystal may be unstable against one.", "The values with spin–orbit coupling rest on a further run, with no atom moved and the spins started along c. All the others leave it out. In our tests on six compounds, our DFT code and VASP differed by 0.01 eV per atom on average in the coupling's effect on the formation energy.", "The hull is built from a list of measured and predicted phases of these elements, in the same method. Most of those were relaxed by a learned potential and then loosely by DFT, which in a few left the potential's cell as it was.", "In our tests the cohesive energies of 22 transition metals missed by 0.4 eV per atom on average, and a compound carries its elements' errors in proportion.", "The states at the Fermi level are averaged over about 0.1 eV.", "A label such as Ir1 counts that element's sites, in the structure's order.", "The formation energy is relative to bcc V, fcc Ir and α-Ga.", "Our list of phases has no other structure of this formula, so none was compared.", "r²SCAN can give a metal moments that are too large, or that the real one lacks, and can choose the wrong order."], "caution": "Some of these results are doubtful; see the notes after them.", "values": {"formation_energy_eV_per_atom": -0.498, "energy_above_hull_meV_per_atom": 46, "cohesive_energy_eV_per_atom": 5.79, "band_gap_eV": 0.0, "states_at_fermi_level_per_eV_per_atom": 0.39, "unenhanced_sommerfeld_coefficient_mJ_per_K2_per_mol_of_atoms": 0.91, "density_g_per_cm3": 15.35, "volume_Å3_per_atom": 13.83, "magnetic_order": "antiferromagnetic", "kind_of_order_is_decided_in_this_method": true, "net_moment_μB_per_formula_unit": 0.0, "formation_energy_with_spin_orbit_eV_per_atom": -0.476, "band_gap_with_spin_orbit_eV": 0.0, "states_at_fermi_level_with_spin_orbit_per_eV_per_atom": 0.38, "dimensions_of_bonding": 3, "is_polar": false, "nearest_neighbours_Å": {"Ir–Ga": 2.61, "V–Ir": 2.67}, "neighbours": {"V": "8 Ir at 2.67 Å and 4 V at 2.86 Å [cuboctahedron]", "Ir1": "8 Ga at 2.61 Å and 4 Ir at 2.86 Å [cuboctahedron]", "Ir2": "4 Ga at 2.63 Å, 4 V at 2.67 Å and 4 Ir at 2.86 Å [cuboctahedron]", "Ga": "8 Ir (4 at 2.61 and 4 at 2.63 Å) and 4 Ga at 2.86 Å [cuboctahedron]"}, "shortest_distances_of_other_pairs_Å": {"V–Ga": 3.41}, "lowest_mixture_of_other_formulas": [{"formula": "Ir3Ga5", "space_group": "P-4n2", "share_of_atoms": 0.533, "formation_energy_eV_per_atom": -0.517, "structure_is_from": "the Materials Project"}, {"formula": "VIr3", "space_group": "P6_3/mmc", "share_of_atoms": 0.267, "formation_energy_eV_per_atom": -0.554, "structure_is_from": "the Materials Project"}, {"formula": "VIr", "space_group": "Cmmm", "share_of_atoms": 0.2, "formation_energy_eV_per_atom": -0.605, "structure_is_from": "the Materials Project"}], "energy_above_that_mixture_meV_per_atom": 46}, "structure": {"cell": {"a": 2.865, "c": 10.108}, "sites": [["V", "1a", 0, 0, 0], ["Ir", "1d", 0.5, 0.5, 0.5], ["Ir", "2h", 0.5, 0.5, 0.1717], ["Ga", "2g", 0, 0, 0.337]], "relaxed_in": "r²SCAN", "before_relaxation": {"source": "a calculated one from the Alexandria database", "space_group": "P4/mmm", "cell": {"a": 2.881, "c": 10.261}, "sites": [["V", "1a", 0, 0, 0], ["Ir", "1d", 0.5, 0.5, 0.5], ["Ir", "2h", 0.5, 0.5, 0.1687], ["Ga", "2g", 0, 0, 0.3368]]}}, "notes_on_the_results": {"notes": ["The VIr₃ in the mixture lies 19 meV per atom below a measured form, which is in space group Pm-3m (COD 1538096).", "In its magnetic order, a distortion shifts atoms by up to 0.03 Å, which is averaged out in the structure that is given."]}, "run_times": {"relaxation_and_ground_state": ["The learned potential PET-OMat, first guess at the structure, which DFT may not use (6 atoms): 13 s on 4 vCPUs (AMD EPYC).", "Our DFT code, r²SCAN single point, 11 runs: from 7 s (6 atoms, 392 k-points, light settings) to 38 s (12 atoms, 200 k-points, spin-polarised, light settings) on 4 vCPUs (AMD EPYC), summing to 3.2 min.", "Our DFT code, r²SCAN single point, 6 runs (spin-polarised): from 16 s (24 atoms, 108 k-points, light settings) to 35 s (24 atoms, 288 k-points) on 16 vCPUs (AMD EPYC), summing to 2.4 min.", "Our DFT code, r²SCAN relaxation, 6 runs (spin-polarised): from 14 s (6 atoms, 486 k-points, 7 steps) to 63 s (24 atoms, 288 k-points, 5 steps) on 16 vCPUs (AMD EPYC), summing to 2.7 min.", "Our DFT code, r²SCAN single point, 2 runs (12 atoms, spin-polarised, light settings): 52 s (196 k-points) and 62 s (200 k-points) on 4 vCPUs (AMD EPYC).", "Our DFT code, r²SCAN single point with band energies (24 atoms, 288 k-points, bands at 156 k-points, spin-polarised): 80 s on 16 vCPUs (AMD EPYC).", "Our DFT code, r²SCAN single point with density of states (24 atoms, 72 k-points, 576-point k-mesh for the density of states, spin-polarised): 54 s on 16 vCPUs (AMD EPYC).", "Our DFT code, r²SCAN+SOC single point with density of states (24 atoms, 72 k-points, 576-point k-mesh for the density of states): 3.0 min on 16 vCPUs (AMD EPYC).", "Together these used 3.1 vCPU-hours."]}}